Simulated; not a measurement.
{"material": "amorphous W₇₈Al₂₂", "family": "amorphous metals", "design": {"base": "W", "second": "Al", "second_percent": 22, "third": null, "third_percent": 0, "fourth": null, "fourth_percent": 0}, "nominal_atomic_percent": {"Al": 22.0, "W": 78.0}, "method": "One cell of this glass, which learned potentials quenched from the melt and DFT then relaxed. One cell's values scatter about the glass's. So fast a quench leaves more disorder than a real glass has, and the composition may really crystallise or unmix. VASP then calculated the cells in r²SCAN at one k-point, without spin. A cell counts as relaxed if no force is over 0.15 eV/Å. For the moduli, our DFT code relaxed the atoms of this cell further, to a tolerance of 0.01 eV/Å, in r²SCAN at one k-point, at VASP's volume and with spin treated as in VASP. No atom moved by more than 0.03 Å. Our DFT code then relaxed the atoms again under each of six strains, at ±1%. A cell gives no moduli if an atom then moves by over 0.15 Å. One k-point is coarse for a metal, so a finer mesh could move the moduli either way. The moduli are Voigt's averages, an upper bound. Neighbours are counted within the mean of their solid-angle shells, and their means are over the atoms. The mean bond length averages each kind of bond's median. The formation energy is from the elements' crystals and molecules, whose runs had their own cutoff and k-meshes, with no correction.", "check_against_measurements": {"summary": "Against measurements on amorphous metals, this method's mean error, and its root-mean-square error in a change, were: density 3% high and 9% (31 cases); Young's modulus 9% low and 17% (58 cases, and 2 with no value). Over amorphous materials of all sorts, they were 1% high and 2% for 50 bond lengths, and 1% high and 13% for 53 coordination numbers. No formation energy or thermal conductivity was compared. Magnetisations were compared almost only for alloys rich in Fe, Co and Ni. The spins start parallel, so a dilute alloy can keep a moment here and really be no ferromagnet, as Co₄₅Y₅₅ did, with 0.12 T. Moduli for which DFT relaxed the atoms under strain, as here, weren't compared with measurements. In those that were, a learned potential proposed how the atoms shift, which relaxes them less fully, and so gives stiffer values. So this record's method is probably further below measured moduli, on average, than that comparison shows.", "properties": {"density": {"bar": "missed, with an error in a change of 9%, against a bar of 5.5% and 80% for predicting no change", "least_change_taken_as_resolved": "10%"}, "Young's modulus": {"bar": "unchecked", "least_change_taken_as_resolved": "22%"}}}, "atoms_in_the_cell": {"Al": 22, "W": 78}, "density_g_per_cm3": 15.51, "youngs_modulus_gpa": 199.582, "mean_coordination": 12.7, "mean_bond_length_angstrom": 2.84, "formation_energy_ev_per_atom": 0.271, "bulk_modulus_gpa": 234.293, "shear_modulus_gpa": 73.482, "failures": [], "structure_from_the_learned_potential": {"cubic_cell_side_angstrom": 11.704, "positions_angstrom": {"Al": [[2.144, 0.843, 11.363], [1.413, 8.498, 4.079], [4.663, 9.202, 8.437], [10.995, 4.261, 2.856], [1.064, 2.603, 3.743], [8.094, 3.552, 5.841], [7.945, 7.776, 11.614], [2.687, 0.937, 2.222], [10.312, 2.945, 7.606], [2.805, 8.97, 6.147], [11.026, 11.432, 10.339], [10.188, 0.16, 5.189], [3.913, 7.896, 4.083], [0.713, 11.276, 3.669], [7.131, 6.252, 2.002], [8.678, 5.554, 4.156], [5.25, 4.247, 10.292], [0.505, 5.882, 1.288], [3.253, 2.083, 7.635], [5.798, 3.976, 1.194], [0.794, 4.725, 10.651], [8.404, 3.801, 1.939]], "W": [[3.736, 8.606, 10.999], [9.904, 4.434, 9.601], [6.089, 6.657, 9.246], [7.234, 1.297, 1.673], [3.11, 6.024, 9.45], [0.796, 1.736, 6.428], [7.836, 5.282, 11.076], [7.068, 8.508, 7.465], [10.645, 9.393, 4.532], [6.616, 11.091, 8.064], [8.913, 7.663, 5.677], [11.562, 7.877, 6.542], [1.338, 3.976, 8.136], [11.296, 9.172, 9.044], [4.036, 11.383, 9.83], [5.675, 0.402, 5.731], [1.515, 11.64, 8.888], [2.113, 8.821, 8.597], [8.94, 7.201, 8.76], [7.398, 3.985, 8.446], [5.16, 1.398, 3.196], [5.352, 9.534, 5.773], [5.282, 6.573, 0.027], [0.252, 6.405, 8.578], [5.534, 8.59, 1.731], [7.411, 2.797, 11.059], [4.684, 5.956, 2.557], [3.102, 4.909, 0.421], [8.639, 10.237, 9.736], [4.494, 5.416, 5.077], [7.938, 10.28, 5.195], [10.242, 1.722, 2.621], [4.414, 4.52, 7.774], [10.725, 0.299, 7.863], [7.612, 10.246, 0.804], [5.485, 2.914, 5.892], [8.547, 8.424, 2.805], [10.404, 2.717, 5.067], [9.464, 10.927, 2.675], [9.756, 5.475, 6.869], [3.055, 1.234, 4.984], [8.188, 1.151, 6.868], [0.712, 10.539, 6.369], [2.173, 6.326, 6.503], [4.599, 7.166, 6.933], [3.557, 11.282, 7.144], [6.976, 5.77, 6.534], [3.609, 10.618, 4.024], [2.417, 9.962, 1.804], [1.41, 10.026, 11.149], [1.273, 3.006, 1.064], [11.064, 6.719, 3.945], [2.89, 3.043, 10.063], [10.201, 9.362, 0.031], [2.694, 7.399, 1.573], [1.962, 5.537, 3.504], [0.238, 4.73, 5.719], [6.596, 0.324, 10.773], [0.093, 0.122, 1.133], [6.524, 7.48, 4.427], [10.335, 3.286, 0.212], [4.513, 1.964, 0.231], [7.838, 1.35, 4.25], [5.671, 1.866, 8.802], [1.32, 7.392, 10.973], [3.606, 3.451, 3.013], [2.669, 3.714, 5.642], [6.406, 10.646, 3.204], [9.541, 9.85, 7.143], [6.449, 4.153, 3.793], [10.484, 6.672, 10.905], [9.267, 0.63, 0.197], [6.16, 9.348, 10.458], [9.634, 6.303, 1.63], [0.089, 2.202, 9.859], [4.734, 11.114, 0.941], [11.622, 8.807, 1.983], [8.873, 1.433, 9.414]]}}, "structure_relaxed_by_dft": {"cubic_cell_side_angstrom": 11.693, "positions_angstrom": {"Al": [[2.158, 0.797, 11.332], [1.424, 8.467, 3.9], [4.652, 9.302, 8.397], [11.002, 4.268, 2.942], [1.015, 2.476, 3.72], [7.991, 3.494, 5.949], [7.919, 7.775, 11.673], [2.687, 0.913, 2.192], [10.347, 2.934, 7.638], [2.744, 8.867, 6.035], [10.972, 11.438, 10.231], [10.284, 0.164, 5.076], [3.956, 7.903, 4.024], [0.805, 11.164, 3.565], [7.121, 6.252, 2.006], [8.69, 5.464, 4.23], [5.22, 4.24, 10.382], [0.518, 5.894, 1.396], [3.285, 1.998, 7.633], [5.816, 3.939, 1.259], [0.815, 4.743, 10.692], [8.381, 3.737, 2.136]], "W": [[3.736, 8.615, 10.888], [9.958, 4.503, 9.553], [6.132, 6.573, 9.219], [7.24, 1.271, 1.629], [3.08, 5.964, 9.532], [0.796, 1.83, 6.414], [7.836, 5.312, 11.126], [7.057, 8.554, 7.415], [10.662, 9.367, 4.49], [6.534, 11.157, 8.0], [8.923, 7.629, 5.69], [11.576, 7.836, 6.515], [1.329, 3.855, 8.188], [11.333, 9.113, 9.03], [4.061, 11.499, 9.753], [5.636, 0.425, 5.674], [1.53, 0.079, 8.802], [2.157, 8.61, 8.526], [8.858, 7.289, 8.88], [7.365, 4.133, 8.576], [5.154, 1.408, 3.153], [5.332, 9.542, 5.705], [5.232, 6.564, 0.044], [0.257, 6.371, 8.612], [5.505, 8.595, 1.701], [7.406, 2.813, 11.064], [4.714, 5.91, 2.618], [3.097, 4.848, 0.53], [8.614, 10.294, 9.584], [4.439, 5.48, 5.174], [7.965, 10.284, 5.176], [10.276, 1.72, 2.628], [4.417, 4.472, 7.842], [10.742, 0.332, 7.762], [7.637, 10.248, 0.751], [5.339, 2.94, 5.866], [8.531, 8.422, 2.83], [10.31, 2.732, 5.086], [9.467, 10.903, 2.612], [9.727, 5.449, 6.951], [3.038, 1.193, 4.9], [8.253, 1.021, 6.778], [0.753, 10.519, 6.353], [2.229, 6.177, 6.73], [4.581, 7.205, 7.038], [3.471, 11.2, 6.976], [6.942, 5.768, 6.531], [3.633, 10.587, 3.839], [2.411, 9.968, 1.542], [1.342, 10.045, 10.872], [1.238, 2.884, 1.014], [10.954, 6.77, 3.986], [2.884, 2.978, 10.07], [10.129, 9.394, 11.649], [2.722, 7.388, 1.639], [2.023, 5.601, 3.598], [0.207, 4.718, 5.722], [6.605, 0.323, 10.734], [0.054, 0.196, 1.043], [6.544, 7.464, 4.427], [10.271, 3.376, 0.294], [4.499, 1.951, 0.271], [7.835, 1.311, 4.202], [5.666, 1.936, 8.884], [1.342, 7.423, 11.086], [3.534, 3.481, 2.981], [2.632, 3.689, 5.649], [6.404, 10.641, 3.186], [9.609, 9.849, 7.087], [6.384, 4.239, 3.875], [10.485, 6.664, 10.969], [9.286, 0.7, 0.113], [6.198, 9.338, 10.398], [9.62, 6.263, 1.674], [11.664, 2.224, 10.074], [4.821, 11.101, 0.93], [11.616, 8.801, 1.845], [8.795, 1.433, 9.345]]}}, "run_times": ["tight r²SCAN relaxation in our DFT code, 5 runs (100 atoms): 20 to 39 s each on 16 vCPUs (AMD EPYC).", "r²SCAN relaxations in our DFT code at a strain of each sign, 21 runs (100 atoms): 34 to 241 s each on 16 vCPUs (AMD EPYC, Intel Xeon)."]}